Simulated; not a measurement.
{"formula": "K2CaPbCl6", "space_group": "P2_1/c", "property": "relaxed structure and formation energy", "method": {"name": "r²SCAN+rVV10", "program": "dft"}, "notes": ["A learned potential took the relaxation's first steps, and DFT finished it. No distortion of lower symmetry was looked for, except any that an order of spins or orbitals brings, so the crystal may be unstable against one.", "The values with spin–orbit coupling rest on a further run, with no atom moved. All the others leave it out. In our tests on four compounds of Pb, formation energies lay 0.12 eV per atom below measured enthalpies on average without the coupling, and 0.03 below with it.", "The hull is built from a list of measured and predicted phases of these elements, in the same method. Most of those were relaxed by a learned potential and then loosely by DFT, which in a few left the potential's cell as it was.", "Without spin–orbit coupling, which lowers free atoms of Tl, Pb, Bi and Po, the cohesive energy is too high.", "A label such as Cl1 counts that element's sites, in the structure's order.", "The formation energy is relative to bcc K, fcc Ca, fcc Pb and Cl₂ molecules.", "Our list of phases has no other structure of this formula, so none was compared.", "Without spin–orbit coupling, the gap in r²SCAN+rVV10 of a halide of Tl or Pb is typically about 10% too narrow.", "With spin–orbit coupling a gap in r²SCAN+rVV10 is usually too narrow, so it needn't be nearer the real one than the gap without."], "structure": {"cell": {"a": 7.187, "b": 7.76, "c": 12.728, "beta": 124.54}, "sites": [["K", "4e", 0.2181, 0.0849, 0.7497], ["Ca", "2a", 0, 0, 0], ["Pb", "2d", 0.5, 0, 0.5], ["Cl", "4e", 0.1121, 0.2001, 0.4364], ["Cl", "4e", 0.2478, 0.6852, 0.4393], ["Cl", "4e", 0.3675, 0.042, 0.2425]], "relaxed_in": "r²SCAN+rVV10", "before_relaxation": {"source": "a calculated one from the Alexandria database", "space_group": "P2_1/c", "cell": {"a": 7.43, "b": 7.826, "c": 13.037, "beta": 124.7}, "sites": [["K", "4e", 0.2241, 0.073, 0.7498], ["Ca", "2a", 0, 0, 0], ["Pb", "2d", 0.5, 0, 0.5], ["Cl", "4e", 0.1243, 0.2062, 0.438], ["Cl", "4e", 0.2389, 0.6921, 0.4406], ["Cl", "4e", 0.3591, 0.0411, 0.2423]]}}, "values": {"formation_energy_eV_per_atom": -2.2, "energy_above_hull_meV_per_atom": 22, "cohesive_energy_eV_per_atom": 3.7, "band_gap_eV": 4.82, "gap_is_direct": false, "least_direct_gap_eV": 4.88, "density_g_per_cm3": 3.06, "volume_Å3_per_atom": 29.24, "magnetic_order": "none", "formation_energy_with_spin_orbit_eV_per_atom": -2.168, "band_gap_with_spin_orbit_eV": 3.96, "least_direct_gap_with_spin_orbit_eV": 4.02, "dimensions_of_bonding": 3, "is_polar": false, "nearest_neighbours_Å": {"Ca–Cl": 2.71, "Pb–Cl": 2.87, "K–Cl": 3.08}, "neighbours": {"K": "8 Cl at 3.08 to 3.72 Å [1 more Cl at 4.38 Å]", "Ca": "6 Cl (2 at 2.71, 2 at 2.72 and 2 at 2.73 Å) [CaCl₆ octahedron]", "Pb": "6 Cl (4 at 2.87 and 2 at 2.88 Å) [PbCl₆ octahedron]", "Cl1": "1 Ca at 2.73 Å, 1 Pb at 2.88 Å and 3 K (1 at 3.12, 1 at 3.33 and 1 at 3.72 Å)", "Cl2": "1 Ca at 2.72 Å, 1 Pb at 2.87 Å and 3 K (1 at 3.11, 1 at 3.32 and 1 at 3.71 Å)", "Cl3": "1 Ca at 2.71 Å, 1 Pb at 2.87 Å and 2 K at 3.08 and 3.11 Å"}, "lowest_mixture_of_other_formulas": [{"formula": "KCaCl3", "space_group": "Cmcm", "share_of_atoms": 0.5, "formation_energy_eV_per_atom": -2.634, "structure_is_by_analogy": true}, {"formula": "KPb2Cl5", "space_group": "P2_1/c", "share_of_atoms": 0.32, "formation_energy_eV_per_atom": -1.688, "structure_is_from": "the Materials Project"}, {"formula": "K3PbCl5", "space_group": "Pnma", "share_of_atoms": 0.18, "formation_energy_eV_per_atom": -2.026, "structure_is_by_analogy": true}], "energy_above_that_mixture_meV_per_atom": 22}, "notes_on_the_results": {"notes": ["Through its 6 Cl, Ca shares corners with 6 Pb. Through its 6 Cl, Pb shares corners with 6 Ca. That count leaves out K.", "No moments survive from a start with parallel spins.", "The band gap is indirect, from the zone-boundary point k = (0, 0.5, 0.5) to the zone-boundary point k = (0.5, 0, −1). The least direct gap lies at the zone-boundary point k = (0.5, 0, −1). Here k is in the reciprocal axes of the conventional cell."], "on_the_method": {"known_error": "On compounds with a large volume per atom in our tests, it missed measured formation enthalpies by 0.06 eV per atom and volumes by 1.7% on average. Its competing phases and elements may have used any of our builds. Put on one zero, their energies agreed within 0.13 meV per atom in nine of ten, but about one magnetic run in fifty ended in another state."}}, "run_times": {"relaxation_and_ground_state": ["The learned potential PET-MAD, first guess at the structure, which DFT may not use (20 atoms): 12 s on 4 vCPUs (Intel Xeon).", "r²SCAN+rVV10 single point, 2 runs (20 atoms): 16 s (72 k-points) and 36 s (18 k-points, spin-polarised) on 16 vCPUs (Intel Xeon).", "r²SCAN+rVV10 single point (20 atoms, 12 k-points): 17 s on 4 vCPUs (Intel Xeon).", "r²SCAN+rVV10 relaxation (20 atoms, 18 k-points, 5 steps): 26 s on 16 vCPUs (Intel Xeon).", "r²SCAN+rVV10 single point with band energies, 2 runs (20 atoms, 24 k-points): 20 s (bands at 55 k-points) and 30 s (bands at 46 k-points) on 16 vCPUs (Intel Xeon).", "r²SCAN+rVV10+SOC single point with band energies, 2 runs (20 atoms, 12 k-points): 30 s (bands at 12 k-points) and 41 s (with a search for the band edges over many further k-points) on 16 vCPUs (Intel Xeon).", "Together these used 55 vCPU-minutes."]}}